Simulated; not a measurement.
{"formula": "Y2C", "space_group": "Fd-3m", "property": "Bader charges", "method": {"name": "r²SCAN, with Bader's analysis of the density", "program": "our DFT code", "known_error": "In our tests on over 100 crystals, our DFT code's and VASP's mean charges of an element differed by 0.01 e in the median, and by about 0.3 e at most, in perchlorates, where our DFT code's match a calculation with all the electrons."}, "notes": ["A Bader charge is not an oxidation state: in a salt it's usually smaller, and in an alloy it also counts how the atoms share the space.", "Our own script averages the atoms' charges, and gives any maximum of the density on a bond between two like atoms of a non-metal or metalloid to those atoms.", "Electrons between the atoms, as in an electride, count as an atom's unless the density has a maximum there."], "caution": "The crystal's structure or ground state is in some doubt; see the notes after the results.", "values": {"mean_charges_e": {"Y": 1.38, "C": -2.44}, "mean_basin_volumes_Å3": {"Y": 21.3, "C": 22.0}, "electrons_outside_the_atoms_per_formula_unit": 0.32}, "structure": {"origin_choice": 2, "cell": {"a": 10.341}, "sites": [["Y", "32e", 0.2402, 0.2402, 0.2402], ["C", "16c", 0, 0, 0]], "relaxed_in": "r²SCAN", "starting_structure": "a calculated one from the Alexandria database"}, "ground_state": {"method": "r²SCAN", "program": "our DFT code", "energy_above_hull_meV_per_atom": 17, "magnetic_order": "ferromagnetic"}, "notes_on_the_results": {"notes": ["The density has maxima away from the nuclei, whose 0.32 electrons per formula unit belong to no atom.", "The basins leave out 7% of the cell, where the density is under 0.001 electrons per bohr³ or belongs to no atom.", "The remaining notes are on the crystal's structure and ground state.", "The crystal lies 17 meV per atom above another structure of this formula, a measured one (COD 1531888) in space group R-3m.", "DFT often gives a metal weak moments that the real one lacks, so this one's may not be real."]}, "run_times": {"this_property": ["Our DFT code, r²SCAN single point with Bader charges (12 atoms, 7×7×7 k-mesh, spin-polarised): 75 s on 4 vCPUs (AMD EPYC)."]}}